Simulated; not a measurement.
{"formula": "C16H12N2O6Zn", "space_group": "P-1", "property": "refractive index and optical absorption", "method": {"name": "r²SCAN+rVV10 by independent particles, moved to HSE06's gap, without excitons, local fields, phonons or spin–orbit coupling", "program": "dft", "known_error": "In our tests on 54 crystals with direct gaps over 1.2 eV, it missed the refractive index measured below the gap by 3% on average, while Abbe numbers were about a quarter too high, and absorption near the edge was often only half the measured."}, "notes": ["Local fields would lower the index and the absorption most for light polarised perpendicular to its chains.", "The onsets share the error of HSE06's gap. In our tests on 150 semiconductors to which it gave 1 to 4 eV, HSE06 missed the measured gap by 0.3 eV on average, and was up to about 1 eV too narrow in ionic ones.", "Coordinates of k are in the reciprocal axes of the conventional cell.", "The remaining notes are on the crystal's structure and ground state.", "The gap in r²SCAN+rVV10 is typically 20 to 30% too narrow, by our tests."], "structure": {"cell": {"a": 7.927, "b": 7.726, "c": 13.047, "alpha": 101.8, "beta": 102.77, "gamma": 97.38}, "sites": [["N", "2i", 0.0452, 0.4791, 0.2783], ["N", "2i", 0.2153, 0.2881, 0.153], ["H", "2i", -0.0385, 0.3789, 0.5723], ["H", "2i", 0.0231, 0.1136, 0.8432], ["H", "2i", 0.2546, 0.767, 0.1364], ["H", "2i", 0.264, 0.3201, 0.6356], ["H", "2i", 0.2679, 0.9717, 0.7323], ["H", "2i", 0.32, 0.0706, 0.9316], ["H", "2i", 0.4192, 0.6131, 0.0181], ["H", "2i", 0.4247, 0.4392, 0.8286], ["H", "2i", 0.4322, 0.1783, 0.1328], ["H", "2i", 0.4502, 0.084, 0.7334], ["H", "2i", 0.4295, 0.6615, 0.5755], ["H", "2i", 0.4473, 0.7965, 0.6891], ["Zn", "2i", 0.2819, 0.3841, 0.3213], ["C", "2i", -0.0225, 0.2542, 0.9933], ["C", "2i", 0.0187, 0.0386, 0.4671], ["C", "2i", 0.0379, 0.5853, 0.827], ["C", "2i", 0.0346, 0.4279, 0.6565], ["C", "2i", 0.0642, 0.1315, 0.3878], ["C", "2i", 0.055, 0.3165, 0.1055], ["C", "2i", 0.0765, 0.1646, 0.9298], ["C", "2i", 0.196, 0.7177, 0.0501], ["C", "2i", 0.2091, 0.5593, 0.8715], ["C", "2i", 0.204, 0.3944, 0.6928], ["C", "2i", 0.2864, 0.6308, 0.9847], ["C", "2i", 0.2412, 0.1394, 0.979], ["C", "2i", 0.2917, 0.4611, 0.8002], ["C", "2i", 0.3056, 0.2015, 0.0914], ["C", "2i", 0.426, 0.7497, 0.3957], ["C", "2i", 0.4793, 0.9263, 0.4696], ["O", "2i", 0.035, 0.9083, 0.7053], ["O", "2i", 0.2054, 0.2476, 0.4224], ["O", "2i", 0.3798, 0.6204, 0.4364], ["O", "2i", 0.3959, 0.9818, 0.7561], ["O", "2i", 0.4264, 0.7335, 0.2987], ["O", "2i", 0.4738, 0.6795, 0.6543]], "relaxed_in": "r²SCAN+rVV10", "starting_structure": "a measured one from the Crystallography Open Database"}, "values": {"refractive_index_at_long_wavelengths": 1.8, "electronic_permittivity": 3.25, "refractive_index_at_589_nm": 1.87, "refractive_index_at_589_nm_by_polarisation": {"at 29° from b": 1.63, "at 38° from a": 1.88, "at 38° from c": 2.06}, "birefringence_at_long_wavelengths": 0.359, "birefringence_at_589_nm": 0.428, "abbe_number": 16, "onset_of_direct_absorption_at_1_per_μm_eV": 4.02, "onset_above_band_gap_eV": 0.25, "onset_of_direct_absorption_at_10_per_μm_eV": 4.18, "direct_absorption_at_589_nm_per_μm": 0, "efficiency_of_an_ideal_solar_cell_0.5_μm_thick_by_direct_absorption_percent": 0.0}, "ground_state": {"method": "r²SCAN+rVV10", "program": "dft", "energy_above_hull_meV_per_atom": 225, "magnetic_order": "none"}, "notes_on_the_results": {"notes": ["Every transition is moved up by 0.96 eV, which makes the least direct gap 3.89 eV, as in HSE06. The band gap in HSE06 is 3.77 eV, and without phonons nothing is absorbed between the two.", "The transition across r²SCAN+rVV10's least direct gap, at the zone-boundary point k = (0, 0, 0.5), is forbidden or nearly so: its Kane energy 2|p|²/m is under 0.01 eV. The first transition at that point whose mean Kane energy is 1 eV or more lies 0.39 eV higher.", "Some polarisation reaches 1 per μm at 4.01 eV, and at 4.25 eV all of them do, a spread of 0.24 eV. The first polarisation lies at 43° from c and the last at 27° from b, 89° apart.", "Up to 11 eV, the mean ε₂, smoothed by 0.1 eV, has peaks of 5.2 at 4.7 eV, 4.9 at 5.8 eV, 2.3 at 7.4 eV and 2.3 at 8.4 eV."]}, "run_times": {"this_property": ["HSE06 single point with band energies (74 atoms, 12 k-points, bands at 7 k-points): 59 s on 32 vCPUs (AMD EPYC).", "r²SCAN+rVV10 single point with independent-particle optics (74 atoms, 24 k-points, 314 bands, k·p interpolation between the k-points): 70 s on 16 vCPUs (AMD EPYC).", "r²SCAN+rVV10 single point with independent-particle optics (74 atoms, 24 k-points, 1 k-point for the optics, 104 empty bands): 55 s on 16 vCPUs (AMD EPYC).", "Together these used 65 vCPU-minutes."]}}